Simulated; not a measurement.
{"formula": "LiF", "space_group": "Fm-3m", "property": "sound speeds, the Debye temperature, and rough estimates of the thermal conductivity", "method": {"name": "Christoffel's equation for sound, starting from the crystal as relaxed in revPBE+D3", "program": "dft", "run_in": "revPBE+D3", "by_quantity": ["Debye temperature, longitudinal speed of sound, transverse speed of sound: revPBE+D3, from the elastic constants"], "in_general": "The elastic constants, from strained cells in the ground state's own method, give the speeds and the Debye temperature. Cahill's model gives the conductivity of a glass, and Slack's formula a rough one for the crystal, with no scattering calculated and the anharmonicity guessed from Poisson's ratio. In our test on 51 measured crystals, with r²SCAN's elastic constants, Slack's was typically off by a factor of 2.6, either way. The ground state's own program gives the stresses. Our own scripts fit the elastic constants to them, and apply the published formulas."}, "structure": {"cell": {"a": 4.003}, "sites": [["Li", "4a", 0, 0, 0], ["F", "4b", 0.5, 0.5, 0.5]], "relaxed_in": "revPBE+D3", "starting_structure": "a measured one from the Crystallography Open Database"}, "values": {"longitudinal_sound_speed_of_a_polycrystal_in_km/s": 7.39, "shear_sound_speed_of_a_polycrystal_in_km/s": 4.56, "Debye_mean_of_the_sound_speeds_in_km/s": 5.02, "highest_sound_speed_in_any_direction_in_km/s": 7.64, "lowest_sound_speed_in_any_direction_in_km/s": 4.14, "acoustic_impedance_of_a_polycrystal_in_MRayl": 19.8, "Debye_temperature_from_the_elastic_constants_in_K": 747, "least_lattice_thermal_conductivity_at_300_K_by_Cahill's_model_in_W/(m_K)": 1.67, "lattice_thermal_conductivity_at_300_K_by_Slack's_formula_in_W/(m_K)": 47.6}, "notes_on_the_results": {"notes": ["Sound, from the elastic constants by the DFT code's revPBE+D3: in a polycrystal 7.39 km/s lengthwise and 4.56 in shear, from a bulk modulus of 72.0 GPa, a shear modulus of 55.9 GPa and a density of 2.69 g/cm³. Its acoustic impedance is 19.8 MRayl.", "The three waves' speeds in km/s are 7.05, 4.86 and 4.86 along a. Over all directions they range from 4.14 to 7.64.", "Debye temperature: 747 K, from a mean speed of 5.02 km/s, which is over the single crystal's directions and weights the slowest waves most.", "Cahill's model gives 1.67 W/(m K) at 300 K for the conductivity that its lattice would have as a glass, which is roughly the least that it could have.", "Slack's formula gives 48 W/(m K) at 300 K, for 2 atoms in the primitive cell and a Grüneisen parameter of 1.25, which is only guessed from Poisson's ratio, 0.19. No scattering of phonons was calculated."]}, "run_times": {"this_calculation": ["revPBE+D3 relaxation in a fixed cell for the elastic constants, 2 runs (2 atoms, 10×10×10 k-mesh, 1 step): 1 to 2 s each on 4 vCPUs (Intel Xeon)."]}}